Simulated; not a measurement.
{"formula": "YCrO4F", "space_group": "C2/m", "property": "Seebeck coefficient against doping and temperature", "of": {"carriers": "holes"}, "method": {"name": "Boltzmann equation at a constant relaxation time, on HSE06's bands with spin–orbit coupling, as our own script fitted them to its levels and r²SCAN's", "program": "The DFT code and BoltzTraP2 26.3.1", "known_error": "In our only tests with gaps over 1 eV in r²SCAN, on three oxides and TiCoSb, whose gaps reach 2.2 eV, it fell short of all 14 measured coefficients, typically by a third."}, "notes": ["BoltzTraP2 interpolated the bands from 143 k-points that symmetry leaves distinct, and misses further points near the edges by about 1 meV.", "Each mass is that of one parabolic band with as many holes and the same conductivity or Seebeck coefficient.", "While one sign of carrier conducts, the coefficient depends on how the relaxation time changes with energy, and not on its length. The second set of values has scattering in proportion to the density of states, which in doped crystals missed measurements by more, nearly always falling short, and sometimes had the wrong sign.", "Doping only moves the Fermi level in the static crystal's bands, which is crude at 10²¹ per cm³. Phonon drag and polarons are left out, and whether the crystal can be so doped or so heated isn't calculated.", "The remaining notes are on the crystal's structure and ground state.", "In a chromate or an alkali metal's vanadate, the gap in r²SCAN can be too wide, as four were by 15 to 23% in our tests."], "caution": "Some of these results are doubtful; see the notes after them.", "structure": {"cell": {"a": 9.204, "b": 7.156, "c": 6.625, "beta": 106.63}, "sites": [["Y", "4i", 0.2046, 0, 0.1053], ["Cr", "4i", 0.3499, 0, 0.7225], ["O", "4i", 0.2594, 0, 0.476], ["O", "4i", 0.4697, 0, 0.2462], ["O", "8j", 0.1983, 0.3185, 0.153], ["F", "4i", 0.0143, 0, 0.8197]], "relaxed_in": "r²SCAN", "starting_structure": "a calculated one from the Alexandria database"}, "values": {"net_doping_per_cm3": [1e+18, 1e+19, 1e+20, 1e+21], "seebeck_coefficient_microvolt_per_K": {"300 K": [775, 577, 379, 180], "600 K": [810, 611, 413, 210], "900 K": [830, 632, 433, 232]}, "seebeck_coefficient_with_scattering_by_density_of_states_microvolt_per_K": {"300 K": [780, 582, 385, 201], "600 K": [826, 628, 429, 227], "900 K": [836, 638, 439, 236]}, "seebeck_coefficient_by_axis_microvolt_per_K": {"best conducting": {"300 K": [787, 589, 390, 191], "600 K": [815, 616, 418, 214], "900 K": [826, 628, 429, 226]}, "second": {"300 K": [723, 524, 325, 120], "600 K": [763, 565, 366, 165], "900 K": [819, 621, 423, 231]}, "third": {"300 K": [768, 570, 372, 176], "600 K": [871, 674, 477, 288], "900 K": [981, 784, 587, 394]}}, "conductivity_over_relaxation_time_1e18_per_ohm_m_s": {"300 K": [0.0039, 0.039, 0.39, 3.7], "600 K": [0.0033, 0.033, 0.32, 3.1], "900 K": [0.0028, 0.028, 0.28, 2.6]}, "conductivity_over_relaxation_time_by_axis_1e18_per_ohm_m_s": {"best conducting": {"300 K": [0.0094, 0.094, 0.94, 9.3], "600 K": [0.0085, 0.085, 0.84, 8.2], "900 K": [0.0072, 0.072, 0.72, 6.9]}, "second": {"300 K": [0.0021, 0.021, 0.21, 1.6], "600 K": [0.0011, 0.011, 0.11, 0.96], "900 K": [0.00084, 0.0084, 0.083, 0.75]}, "third": {"300 K": [0.00018, 0.0018, 0.018, 0.17], "600 K": [0.00017, 0.0017, 0.017, 0.17], "900 K": [0.00024, 0.0024, 0.024, 0.25]}}, "fermi_level_below_the_valence_band_top_eV": {"300 K": [-0.18, -0.12, -0.06, 0.01], "600 K": [-0.4, -0.28, -0.16, -0.03], "900 K": [-0.63, -0.45, -0.27, -0.08]}, "conductivity_mass_in_electron_masses": {"300 K": [7.2, 7.2, 7.2, 7.6], "600 K": [8.6, 8.7, 8.7, 9.0], "900 K": [10, 10, 10, 11]}, "seebeck_mass_in_electron_masses": {"300 K": [8.9, 8.9, 8.8, 8.1], "600 K": [5.8, 5.8, 5.7, 5.2], "900 K": [4.5, 4.5, 4.5, 4.2]}, "highest_power_factor_over_relaxation_time_1e10_W_per_m_K2_s": {"300 K": 12, "600 K": 14, "900 K": 14}, "doping_at_that_power_factor_per_cm3": {"300 K": 1e+21, "600 K": 1e+21, "900 K": 1e+21}, "seebeck_coefficient_at_that_power_factor_microvolt_per_K": {"300 K": 180, "600 K": 210, "900 K": 232}, "gap_of_these_bands_eV": 3.78}, "ground_state": {"method": "r²SCAN", "program": "dft", "energy_above_hull_meV_per_atom": 4, "magnetic_order": "none"}, "notes_on_the_results": {"notes": ["The holes are so heavy that they may hop rather than move in bands, which the calculation assumes.", "The bands are r²SCAN's, corrected by a fit to HSE06's own levels at 40 k-points. Near the edges the fit misses a point that is left out of it by about 4 meV, on average.", "The bands have a gap of 3.78 eV, against a gap of 2.66 eV in r²SCAN with spin–orbit coupling.", "Within 0.3 eV of their top, the valence bands have maxima at Γ (one valley) and at a point near k = (0.28, 0, 0.23) (2 valleys, 0.24 eV lower). Here k is in the reciprocal axes of the conventional cell. Valleys with a barrier of under 15 meV between them count as one.", "The values without an axis are for grains of all orientations side by side. In so low a symmetry the axes are the conductivity's principal ones, which are found anew at each doping and temperature. It can conduct under 5% as well along the third as it does at best, so the coefficient there is of little use.", "The highest power factor is sought among the dopings of 10¹⁷ to 10²¹ per cm³ that give the coefficient the carriers' own sign, and leave the Fermi level within 0.5 eV of the gap. At 300, 600 and 900 K it is still rising at one of those limits."]}, "run_times": {"this_property": ["r²SCAN+SOC single point with band energies, 4 runs (14 atoms, 48 k-points): from 10 s (bands at 8 k-points) to 72 s (bands at 104 k-points) on 16 vCPUs (Intel Xeon), summing to 2.0 min.", "Gaussian-process model of a hybrid's correction to the bands, 3 runs: 1 s each on 4 vCPUs, summing to 3 s.", "HSE06+SOC single point with band energies, 2 runs (14 atoms, 18 k-points, light settings): 1.8 min (bands at 14 k-points) and 3.7 min (bands at 18 k-points) on 16 vCPUs (Intel Xeon).", "BoltzTraP2, band interpolation and Boltzmann transport (14 atoms, 11 bands, 143 irreducible k-points): 4 s on 4 vCPUs (AMD EPYC).", "BoltzTraP2, band interpolation and search for valleys (14 atoms, 11 bands, 143 irreducible k-points): 2 s on 4 vCPUs (AMD EPYC).", "Together these used 2.0 vCPU-hours."]}}